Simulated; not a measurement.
{"film": "amorphous In–Ga–Zn oxide (In:Ga:Zn = 3:1:1)", "defect": "one H in an oxygen vacancy", "method": "Plane-wave PAW DFT in VASP 6.6.1, with the potentials In_d, Ga_d_GW, Zn, O and H, at 450 eV, in a periodic amorphous cell of about 72 metal atoms, made self-consistent at the one k-point (¼, ¼, ¼). Each run begins with a rough one in PBEsol, which in a charged cell gives a BRMIX warning, as it starts from neutral atoms. Every run is a single point at a structure that r²SCAN relaxed in our DFT code, in a cell that a learned potential had quenched. A defect's structure is a minimum from a search about one site. It needn't be the lowest there, nor its charge the stable one. The cell has one defect for about 100 O, and a uniform background cancels any charge. Its O are matched to the perfect film's by the least movement, which also names any vacant site, and a distance from the defect is from the nearest of that site and its H. r²SCAN and LAK are meta-GGAs, and HSE06 is a screened hybrid. A shift is a core electron's binding energy, as XPS sees it, less its element's mean in the perfect cell. An initial-state shift has no hole, and is that of the depth of r²SCAN's 1s level, for the metals too. A shift with the hole comes from the cost in total energy of taking an electron from one atom's O 1s, In 3d, Ga 2p or Zn 2p shell and out of the cell, while the valence electrons relax, without spin, and the atoms and the other core electrons are held. That cost less the 1s level's depth is set against its mean over eight O, or two atoms of that metal, drawn at random from the perfect cell, and the difference is added to the initial-state shift. A defect's cell is aligned with the perfect one on the levels of the half of the atoms that lie furthest from the defect. The atoms described are any hydroxyl's O, the nearest metal to any H on metal and, where electrons are trapped, the nearby metal or pair of metals whose spheres gain most s electrons in r²SCAN. Beside an H, those must also match the metals that hold the electrons in our DFT code. If that leaves no O or no metal, the most changed one is added, which is that within 4 Å whose 1s level the defect moves most, up or down. In, Ga and Zn count as bonded to O within 2.65, 2.35 and 2.5 Å, and to H within 2.45, 2.2 and 2.25, and H to O within 1.3.", "film's_making": "The film is modelled by 8 cubic, periodic and stoichiometric cells of 168 atoms, with no surface and no hydrogen of their own. A learned potential cooled each from a melt, at 10 K/ps from 1,900 to 700 K, at no pressure. r²SCAN relaxed the cells to zero pressure, though a cube keeps a shear stress of about 1 GPa, and aged them: it put a vacancy (neutral, and +2) or a proton at each O, or a hydride beside each metal atom, relaxed, undid that and relaxed again, and kept any form that was over 0.04 eV lower with no O–O or metal–metal bond. A wider search can still find lower ones. A sputtered or ALD film isn't made so, and its structure may differ.", "known_errors": "An initial-state shift can have the wrong sign beside a defect: in our first 450 or so defects, r²SCAN's hole added 0.4 to 1.0 eV at a hydroxyl, and took 0.3 to 1.0 eV from a metal with trapped electrons, 0.2 ± 0.1 from a hydride's metal and 0.1 ± 0.2 from an O beside a vacancy. Beside a charged defect that was alone, with no free carriers, the shifts would be roughly 0.2 eV higher for each positive charge and lower for each negative one, which can be 100% of them, and that isn't added. The few drawn atoms leave the zero of the shifts with a hole unsure by about 0.04 eV, or 8% of a shift of 0.5 eV. In five defects' cells, a cutoff of 600 eV or four k-points moved r²SCAN's shifts by at most 0.01 eV, or 2% of their mean size. Between gases, such shifts were within about 5% of those of PySCF with all electrons, though each metal had only two or three gases. No larger cell was tried, and no second code has repeated a film.", "lab_check": "Against hydroxyls' measured O 1s shifts in eight crystalline hydroxides and oxyhydroxides, r²SCAN's were 14% (0.16 eV) off on average, mostly too small, which passes our bar of 25%. LAK's and HSE06's were 12% off. In amorphous InGaZnO₄, ZnGa₂O₄ and ZnAl₂O₄, seven separations of O 1s from a metal's line, less the same in that metal's own oxide, were 92% (0.23 eV) off in r²SCAN, which misses that bar, though the sources themselves scatter by 0.1 to 0.3 eV. The shifts of metal–metal bonds in GaSe and InSe had the right sign and were 33% too small, but are too few for a test. No shift at a vacancy or a hydride was checked.", "series": "XPS shifts: single H atoms in oxygen vacancies in amorphous In–Ga–Zn oxide (In:Ga:Zn = 3:1:1)", "cell": {"name": "cell 3, site 71", "atoms_with_no_defect": "In42 Ga14 Zn14 O98", "side_Å": 13.0, "film's_density_g/cm³": 6.27}, "charge": "−1", "hydrogen_is": "H on metal", "metals_about_the_vacant_site_in_the_perfect_film": "In2GaZn", "atoms_within_4_Å_of_the_defect_or_described_below,_by_their_numbers_in_this_cell,_xyz_in_Å": "the vacant site: -0.13 2.09 -1.94; H 167: 0.00 0.00 0.00; In 30: 1.22 2.32 -1.51; Zn 60: -1.13 -0.14 -1.26; Ga 48: -0.49 2.27 -3.60; In 8: 1.31 -0.46 1.22; O 164: 2.18 0.65 -0.64; O 88: -1.99 -1.37 0.30; In 23: -1.37 3.41 -0.25; O 165: 0.29 -1.03 -2.27; O 137: 0.14 0.70 2.44; O 143: -2.19 1.43 -0.36; O 96: 0.58 3.05 0.44; O 108: -2.30 2.68 -3.53; O 97: 0.60 -2.52 1.04; O 150: -0.92 4.81 -1.79; Zn 62: 0.65 -2.56 -1.06; Ga 44: -2.67 0.23 1.07; O 158: -0.58 0.62 -4.54; O 112: 2.20 4.18 -1.99; O 102: 2.79 1.51 -3.19; O 87: 0.46 3.28 -4.90; In 5: 2.53 -0.56 -2.31; O 162: 2.88 0.93 1.93; In 7: -3.70 1.74 -2.13; In 38: 1.26 2.45 2.34; O 81: -2.94 -0.25 -2.28; In 32: 0.74 5.59 -2.79; O 127: -3.48 3.71 -1.31; In 14: -1.43 -3.35 1.04; O 109: 3.21 -1.65 1.52; O 107: 2.49 -2.61 -1.56; O 70: -2.72 1.10 2.66", "about_this_form": ["A wider search in r²SCAN has since found a lower form at this site and charge.", "Its H is bonded as at charge +1, and metals nearby trap the two further electrons. Except in Ga-rich films with no In, such forms nearly always lie over their site's form at +1 in HSE06, even with the Fermi level at the conduction edge."], "atoms": [{"line": "O 1s of atom 137", "is": "the most changed O within 4 Å", "neighbours_(and_how_many_O_each_metal_has)": "In at 2.01 Å (5 O), In at 2.05 Å (5 O), In at 2.09 Å (5 O)", "from_the_defect_Å": 2.54, "in_the_perfect_film": "In at 2.04 Å (6 O), In at 2.06 Å (5 O), In at 2.16 Å (5 O)", "moved_from_there_Å": 0.31, "initial-state_shift_in_r²SCAN_eV": -0.64, "of_which_the_change_from_the_perfect_film_eV": -0.54, "shift_with_the_hole_eV": {"r²SCAN": -0.62, "LAK": -0.63, "HSE06": -0.63}}, {"line": "Zn 2p of atom 60", "is": "the nearest metal to an H on metal", "neighbours": "O at 1.95, 2.08, 2.10 and 2.17 Å; H at 1.70 Å; nearest metal Ga at 2.82 Å", "from_the_defect_Å": 1.7, "in_the_perfect_film": "O at 1.92, 1.99, 2.09 and 2.11 Å; nearest metal Ga at 3.01 Å", "moved_from_there_Å": 0.45, "initial-state_shift_in_r²SCAN_eV": 0.39, "of_which_the_change_from_the_perfect_film_eV": 0.34, "shift_with_the_hole_eV": {"r²SCAN": 0.01, "LAK": 0.0, "HSE06": -0.03}}, {"line": "In 3d of atom 30", "is": "a metal with a share of the trapped electrons", "neighbours": "O at 2.12, 2.16, 2.18 and 2.44 Å; nearest metal Ga at 2.70 Å", "from_the_defect_Å": 1.44, "in_the_perfect_film": "O at 2.09, 2.10, 2.17, 2.20, 2.23 and 2.31 Å; nearest metal In at 3.14 Å", "moved_from_there_Å": 0.75, "s_electrons_gained_in_r²SCAN": 0.14, "initial-state_shift_in_r²SCAN_eV": 0.24, "of_which_the_change_from_the_perfect_film_eV": 0.59, "shift_with_the_hole_eV": {"r²SCAN": -0.21, "LAK": -0.23, "HSE06": -0.25}}, {"line": "Ga 2p of atom 48", "is": "a metal with a share of the trapped electrons", "neighbours": "O at 1.86, 1.90 and 1.91 Å; nearest metal In at 2.70 Å", "from_the_defect_Å": 1.71, "in_the_perfect_film": "O at 1.84, 1.84, 1.87 and 1.89 Å; nearest metal Zn at 3.08 Å", "moved_from_there_Å": 0.19, "s_electrons_gained_in_r²SCAN": 0.07, "initial-state_shift_in_r²SCAN_eV": -0.01, "of_which_the_change_from_the_perfect_film_eV": 0.12, "shift_with_the_hole_eV": {"r²SCAN": -0.54, "LAK": -0.59, "HSE06": -0.55}}], "other_atoms_within_4_Å": {"columns": "the atom (and its neighbours), its distance from the defect in Å, its initial-state shift in r²SCAN, and the change in that from the perfect film, in eV", "rows": ["In 8 (5 O and 1 H, was 6 O) 1.85 -0.14 -0.06", "O 164 (In4) 2.36 -0.11 -0.19", "O 88 (In2GaZn, was In2Ga) 2.43 0.15 0.19", "In 23 (5 O, was 6 O) 2.48 0.13 0.46", "O 165 (In2Zn2) 2.51 -0.07 -0.07", "O 143 (In2GaZn) 2.64 0.18 0.41", "O 96 (In3) 2.67 -0.26 0.23", "O 108 (InGaZn) 2.76 -0.43 -0.02", "O 97 (In3Zn) 2.79 -0.06 -0.20", "O 150 (In3) 2.84 -0.06 0.18", "Zn 62 (4 O) 2.84 -0.04 0.16", "Ga 44 (4 O) 2.89 0.22 0.29", "O 158 (InGa2) 3.02 0.08 -0.09", "O 112 (In3Zn) 3.13 0.03 0.01", "O 102 (In4) 3.23 -0.37 -0.18", "O 87 (In2Ga) 3.24 -0.07 -0.34", "In 5 (6 O) 3.47 -0.05 0.03", "O 162 (In3Zn) 3.59 -0.50 -0.15", "In 7 (6 O) 3.59 -0.04 -0.11", "In 38 (5 O) 3.61 -0.09 0.00", "O 81 (In2GaZn) 3.67 0.28 0.06", "In 32 (5 O) 3.71 0.24 0.05", "O 127 (In4) 3.78 0.14 0.29", "In 14 (6 O) 3.79 0.45 0.07", "O 109 (In2Zn2) 3.91 0.17 -0.04", "O 107 (In2Zn2) 3.93 0.03 0.04", "O 70 (In2Ga) 3.96 0.21 0.05"]}, "initial-state_shifts_in_r²SCAN_of_the_cell's_97_O": {"mean_change_from_the_perfect_film_of_the_19_within_4_Å_eV": -0.02, "greatest_eV": {"here": 0.89, "at_the_same_sites_in_the_perfect_film": 0.94}, "number_over_+0.8_eV": {"here": 3, "at_the_same_sites_in_the_perfect_film": 3}}, "rough_addition_to_the_shifts_beside_the_defect_if_it_were_alone,_with_no_background_or_free_carriers,_as_a_point_charge_in_the_film's_calculated_static_permittivity_eV": -0.19, "mean_seconds_for_one_hole_on_16_vCPUs,_with_the_last_two_starting_from_r²SCAN's_orbitals": {"the start in PBEsol": 208, "r²SCAN": 360, "LAK": 480, "HSE06": 2039}, "run_times": ["r²SCAN ground state, with core levels and field gradients, in VASP, 2 runs (168 atoms): 531 to 735 s each on 16 vCPUs (AMD EPYC, Intel Xeon).", "single points with a core hole in r²SCAN, then LAK, then HSE06, in VASP, 4 runs (168 atoms): 2,352 to 3,843 s each on 16 vCPUs (AMD EPYC, Intel Xeon).", "LAK ground state, with core levels and field gradients, in VASP (168 atoms): 880 s on 16 vCPUs (AMD EPYC).", "HSE06 ground state, with core levels and field gradients, in VASP (168 atoms): 3,110 s on 16 vCPUs (AMD EPYC)."]}